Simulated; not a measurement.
{"formula": "Pa3Rh3Sb4", "space_group": "I-43d", "property": "point defect", "of": {"defect": "Pa vacancy"}, "method": {"name": "HSE06 supercell at one k-point, with the atoms held where r²SCAN left them after a search in PBEsol, and corrected for its size", "program": "VASP 6.6.1, with our DFT code for the band gap and the permittivities, and pydefect 0.10.1 for the correction"}, "notes": ["Each charge's spin was chosen at a k-point that splits degenerate levels, and in PBEsol unless another came close there, so a higher one may be the true one.", "The remaining notes are on the crystal's structure and ground state.", "Few compounds of Pa have been made, so a missing competing phase is likelier than usual."], "caution": "Some of these results are doubtful; see the notes after them.", "values": {"host_band_gap_eV": 0.91, "stable_charges": null, "transition_levels": [{"charges": "0/-1", "above_valence_band_eV": null, "below_conduction_band_eV": null}, {"charges": "-1/-2", "above_valence_band_eV": null, "below_conduction_band_eV": null}, {"charges": "-2/-3", "above_valence_band_eV": null, "below_conduction_band_eV": null}]}, "structure": {"cell": {"a": 9.608}, "sites": [["Pa", "12a", 0.375, 0, 0.25], ["Rh", "12b", 0.875, 0, 0.25], ["Sb", "16c", 0.0854, 0.0854, 0.0854]], "relaxed_in": "r²SCAN", "starting_structure": "a calculated one from the Alexandria database"}, "ground_state": {"method": "r²SCAN", "program": "our DFT code", "energy_above_hull_meV_per_atom": 0, "magnetic_order": "none"}, "notes_on_the_results": {"notes": ["Charges from +3 to −3 were calculated, in a supercell of 60 atoms whose images lie 9.6 Å apart. There, at one mean-value k-point, away from Γ, VASP relaxed 14 defect structures with PBEsol, and then, with r²SCAN, the best at each charge that the defect held. A relaxation stops, often at its first step in the second functional, once it is predicted to gain under 4 meV more in the first or 8 meV in the second, and that gain is counted. One that runs out of steps may have up to 50 meV left. The size correction (after Kumagai and Oba) uses a static permittivity of 54.", "VASP then ran HSE06 on four of the defect's structures and on the perfect cell, with the atoms held. Those are the states that were stable in r²SCAN or might become so, and the hybrid hasn't tested any other charge. The valence-band top is the perfect cell's highest level, moved by r²SCAN's step from its k-point to the true top, and the gap of 0.9 eV is HSE06's by our DFT code. These values leave out spin–orbit coupling, which narrows the ground state's gap by 0.08 eV.", "The study in r²SCAN has these doubts. A separate search, for the crystal's doping limits, found this defect lower, with a formation energy at the valence-band top of 3.81 eV at a charge of −3, 4.32 eV at −4 and 4.93 eV at −5. So which charges are stable isn't settled, nor is any level or energy that this undercuts. The hybrid ran only on its structures, so a level beside a charge of −2, −3, −4 and −5 isn't settled here either.", "A carrier is widely spread in the hybrid. In so small a cell its exchange with itself and the size correction then make its level too deep, so that isn't settled. In our tests such acceptors came out 0.15 to 0.35 eV deeper than measured.", "As the Fermi level rises through the gap, the defect's charge seems to go from 0 to −1, then −2, then −3. (0/−1) isn't settled, and came out 0.12 eV above the valence-band top and 0.79 eV below the conduction-band bottom. (−1/−2) isn't settled, and came out 0.23 eV above the valence-band top and 0.68 eV below the conduction-band bottom. (−2/−3) isn't settled, and came out 0.37 eV above the valence-band top and 0.54 eV below the conduction-band bottom. No positive state was found to be stable in the gap.", "Counting from the valence-band top, the study from r²SCAN's energies, in the same gap, has (0/−1) not settled; (−1/−2) at 0.10 eV; (−2/−3) at 0.47 eV. Not all of that study's levels are settled.", "At a charge of 0, with one unpaired electron, its 4 nearest Rh (at first 2.94 Å away) move about 0.15 Å outwards, and its 8 nearest Sb (at first 3.30 to 3.35 Å away) move about 0.05 Å inwards. At a charge of −1, its 4 nearest Rh (at first 2.94 Å away) move about 0.15 Å outwards, and its 8 nearest Sb (at first 3.30 to 3.35 Å away) move about 0.05 Å inwards. At a charge of −2, with one unpaired electron and 51% of the atoms' spin on one Rh and five Pa, its 4 nearest Rh (at first 2.94 Å away) move about 0.2 Å outwards, and its 8 nearest Sb (at first 3.30 to 3.35 Å away) move about 0.05 Å inwards. At a charge of −3, with two unpaired electrons, its 4 nearest Rh (at first 2.94 Å away) move about 0.2 Å outwards, and its 8 nearest Sb (at first 3.30 to 3.35 Å away) move about 0.05 Å inwards.", "At a charge of 0, −1, −2 and −3 a carrier has a wide orbital, which in so small a cell gains up to 0.10 eV too much by exchange with itself, so it may be bound that much less.", "Much of the conduction-band bottom lies on Pa, whose 5f levels r²SCAN misplaces, so the defect's levels are less sure than usual. This method has missed carriers that trap themselves on low-spin Co in its oxides, so it may miss one on Rh here, and a level near a band edge may in truth be deeper. Not every starting structure settled in the search for a distortion that traps a hole at a charge of −1, so a lower state at a charge of 0 may have been missed.", "The remaining notes are on the crystal's structure and ground state.", "The ground state's band edges weren't searched for again with spin–orbit coupling, so its gap with that may be too wide.", "In r²SCAN, a gap as narrow as this crystal's is often half the real one, or less."], "on_the_method": {"known_error": "This sort of defect wasn't checked systematically, but donors' levels deeper than 0.1 eV were 0.3 eV from measured ones on average, and anion vacancies' 0.5 eV."}}, "run_times": {"this_property": ["Our DFT code, r²SCAN single point (20 atoms, 3×3×3 k-mesh): 23 s on 4 vCPUs (Intel Xeon).", "Our DFT code, HSE06 single point with band energies (20 atoms, 32 k-points, bands at 3 k-points): 2.8 min on 16 vCPUs (AMD EPYC).", "Our DFT code, r²SCAN single point with band energies (20 atoms, 4×4×4 k-mesh, bands at 4 k-points): 54 s on 4 vCPUs (Intel Xeon).", "Our DFT code, r²SCAN DFPT Γ-point phonons, permittivity and Born charges with their ground state (20 atoms, 5×5×5 k-mesh, 8×8×8 k-mesh for the field's response in a reduced basis): 22 min on 32 vCPUs (Intel Xeon).", "pydefect, finite-size charge corrections, 17 runs: 2 to 3 s each on 4 vCPUs, summing to 39 s.", "Its runs, timed or not, include those on the perfect crystal, and the semilocal search for the defect's structures."]}}